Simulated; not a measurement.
{"formula": "FePO4", "space_group": "Pnma", "property": "shifts of the vibrations at Γ with pressure", "method": {"name": "harmonic modes at Γ, from force constants by displacements in r²SCAN+U, in cells with 2% less and more volume, with the shape and atoms relaxed, in the same magnetic order", "program": "The DFT code, with our own scripts for the modes and their slopes", "known_error": "We haven't tested a magnet's slopes against measurement, but in 14 insulators without moments, half of 62 measured slopes, all under 10 cm⁻¹ per GPa, were met within 0.4."}, "notes": ["A Grüneisen parameter is −d ln ν/d ln V, and a slope is that times the frequency over the bulk modulus, both at zero pressure and 0 K.", "In our tests, two codes' Grüneisen parameters differed by up to 0.15 for lines above 170 cm⁻¹, and mostly by up to 0.4 for those from 90 to 150, and none under 90 was compared. For a line near 90 cm⁻¹ that pressure softens fast, they were −5.9 and −4.4.", "Polar modes are taken at their transverse frequencies.", "The remaining notes are on the crystal's structure and ground state.", "In our tests on oxides, the gap in r²SCAN with a U missed measured ones by 0.5 eV on average, and was about as often too wide as too narrow.", "r²SCAN+U can choose the wrong magnetic order, or give one to a crystal that really has none."], "values": {"highest_mode_slope_cm-1_per_GPa": 4.7, "highest_mode_gruneisen_parameter": 0.23, "least_gruneisen_parameter_of_modes_from_50_cm-1": -0.26, "modes": [{"frequency_cm-1": 72, "symmetry": "Ag", "allowed_in": "Raman", "gruneisen_parameter": 1.1, "slope_cm-1_per_GPa": 1.2, "kinetic_energy_and_motion": "O 42%, Fe 39%, P 19%"}, {"frequency_cm-1": 105, "symmetry": "B3g", "allowed_in": "Raman", "gruneisen_parameter": 0.8, "slope_cm-1_per_GPa": 1.4, "kinetic_energy_and_motion": "Fe 62%, O 26%"}, {"frequency_cm-1": 144, "symmetry": "Au", "allowed_in": "neither Raman nor infrared", "gruneisen_parameter": 0.5, "slope_cm-1_per_GPa": 1.2, "kinetic_energy_and_motion": "O 37%, Fe 35%, P 28%; shifts PO₄ groups"}, {"frequency_cm-1": 157, "symmetry": "B2g", "allowed_in": "Raman", "gruneisen_parameter": 0.6, "slope_cm-1_per_GPa": 1.6, "kinetic_energy_and_motion": "O 40%, Fe 37%, P 23%; shifts PO₄ groups"}, {"frequency_cm-1": 161, "symmetry": "B3g", "allowed_in": "Raman", "gruneisen_parameter": 0.9, "slope_cm-1_per_GPa": 2.4, "kinetic_energy_and_motion": "O 93%; turns PO₄ groups"}, {"frequency_cm-1": 162, "symmetry": "B1g", "allowed_in": "Raman", "gruneisen_parameter": 0.7, "slope_cm-1_per_GPa": 1.9, "kinetic_energy_and_motion": "O 99%; turns PO₄ groups"}, {"frequency_cm-1": 173, "symmetry": "Ag", "allowed_in": "Raman", "gruneisen_parameter": 0.45, "slope_cm-1_per_GPa": 1.3, "kinetic_energy_and_motion": "Fe 59%, O 24%, P 17%"}, {"frequency_cm-1": 176, "symmetry": "B3u", "allowed_in": "infrared", "gruneisen_parameter": 0.73, "slope_cm-1_per_GPa": 2.1, "kinetic_energy_and_motion": "O 51%, P 34%, Fe 16%; shifts PO₄ groups"}, {"frequency_cm-1": 178, "symmetry": "B1g", "allowed_in": "Raman", "gruneisen_parameter": 0.5, "slope_cm-1_per_GPa": 1.5, "kinetic_energy_and_motion": "Fe 55%, P 24%, O 21%"}, {"frequency_cm-1": 186, "symmetry": "B1u", "allowed_in": "infrared", "gruneisen_parameter": 0.35, "slope_cm-1_per_GPa": 1.1, "kinetic_energy_and_motion": "Fe 56%, O 44%"}, {"frequency_cm-1": 198, "symmetry": "B2u", "allowed_in": "infrared", "gruneisen_parameter": 0.89, "slope_cm-1_per_GPa": 2.9, "kinetic_energy_and_motion": "Fe 56%, O 38%"}, {"frequency_cm-1": 198, "symmetry": "B2g", "allowed_in": "Raman", "gruneisen_parameter": -0.26, "slope_cm-1_per_GPa": -0.9, "kinetic_energy_and_motion": "O 45%, Fe 40%, P 15%"}, {"frequency_cm-1": 201, "symmetry": "Au", "allowed_in": "neither Raman nor infrared", "gruneisen_parameter": 0.98, "slope_cm-1_per_GPa": 3.3, "kinetic_energy_and_motion": "O 85%; turns PO₄ groups"}, {"frequency_cm-1": 225, "symmetry": "B3g", "allowed_in": "Raman", "gruneisen_parameter": 1.46, "slope_cm-1_per_GPa": 5.4, "kinetic_energy_and_motion": "O 58%, Fe 25%, P 17%"}, {"frequency_cm-1": 236, "symmetry": "B2g", "allowed_in": "Raman", "gruneisen_parameter": -0.06, "slope_cm-1_per_GPa": -0.2, "kinetic_energy_and_motion": "O 64%, Fe 28%"}, {"frequency_cm-1": 242, "symmetry": "B1u", "allowed_in": "infrared", "gruneisen_parameter": 0.56, "slope_cm-1_per_GPa": 2.2, "kinetic_energy_and_motion": "Fe 49%, O 42%"}, {"frequency_cm-1": 244, "symmetry": "Ag", "allowed_in": "Raman", "gruneisen_parameter": 0.42, "slope_cm-1_per_GPa": 1.7, "kinetic_energy_and_motion": "Fe 49%, O 44%"}, {"frequency_cm-1": 245, "symmetry": "B1g", "allowed_in": "Raman", "gruneisen_parameter": 1.39, "slope_cm-1_per_GPa": 5.7, "kinetic_energy_and_motion": "O 71%, Fe 16%"}, {"frequency_cm-1": 247, "symmetry": "B3u", "allowed_in": "infrared", "gruneisen_parameter": 0.4, "slope_cm-1_per_GPa": 1.6, "kinetic_energy_and_motion": "Fe 76%, O 23%"}, {"frequency_cm-1": 250, "symmetry": "Au", "allowed_in": "neither Raman nor infrared", "gruneisen_parameter": 0.28, "slope_cm-1_per_GPa": 1.2, "kinetic_energy_and_motion": "O 75%, Fe 25%"}, {"frequency_cm-1": 252, "symmetry": "B2u", "allowed_in": "infrared", "gruneisen_parameter": 0.44, "slope_cm-1_per_GPa": 1.8, "kinetic_energy_and_motion": "O 97%; turns PO₄ groups"}, {"frequency_cm-1": 303, "symmetry": "Ag", "allowed_in": "Raman", "gruneisen_parameter": 0.39, "slope_cm-1_per_GPa": 2.0, "kinetic_energy_and_motion": "O 72%, Fe 21%"}, {"frequency_cm-1": 306, "symmetry": "B3g", "allowed_in": "Raman", "gruneisen_parameter": 0.26, "slope_cm-1_per_GPa": 1.3, "kinetic_energy_and_motion": "O 89%"}, {"frequency_cm-1": 306, "symmetry": "B1u", "allowed_in": "infrared", "gruneisen_parameter": 0.51, "slope_cm-1_per_GPa": 2.6, "kinetic_energy_and_motion": "O 60%, P 37%; shifts PO₄ groups"}, {"frequency_cm-1": 309, "symmetry": "B2u", "allowed_in": "infrared", "gruneisen_parameter": 1.45, "slope_cm-1_per_GPa": 7.4, "kinetic_energy_and_motion": "O 96%; turns PO₄ groups"}, {"frequency_cm-1": 310, "symmetry": "B3u", "allowed_in": "infrared", "gruneisen_parameter": 0.87, "slope_cm-1_per_GPa": 4.5, "kinetic_energy_and_motion": "O 96%; turns PO₄ groups"}, {"frequency_cm-1": 313, "symmetry": "B1g", "allowed_in": "Raman", "gruneisen_parameter": 1.04, "slope_cm-1_per_GPa": 5.4, "kinetic_energy_and_motion": "O 81%, Fe 19%; turns PO₄ groups"}, {"frequency_cm-1": 316, "symmetry": "Au", "allowed_in": "neither Raman nor infrared", "gruneisen_parameter": 1.76, "slope_cm-1_per_GPa": 9.2, "kinetic_energy_and_motion": "O 79%, Fe 21%; turns PO₄ groups"}, {"frequency_cm-1": 334, "symmetry": "Ag", "allowed_in": "Raman", "gruneisen_parameter": 0.19, "slope_cm-1_per_GPa": 1.0, "kinetic_energy_and_motion": "O 67%, Fe 17%, P 16%"}, {"frequency_cm-1": 353, "symmetry": "B2g", "allowed_in": "Raman", "gruneisen_parameter": 0.92, "slope_cm-1_per_GPa": 5.4, "kinetic_energy_and_motion": "O 41%, Fe 40%, P 19%; shifts PO₄ groups"}, {"frequency_cm-1": 358, "symmetry": "B3u", "allowed_in": "infrared", "gruneisen_parameter": 0.25, "slope_cm-1_per_GPa": 1.5, "kinetic_energy_and_motion": "Fe 54%, O 41%; stretches Fe–O"}, {"frequency_cm-1": 371, "symmetry": "B2g", "allowed_in": "Raman", "gruneisen_parameter": 0.49, "slope_cm-1_per_GPa": 3.0, "kinetic_energy_and_motion": "O 52%, Fe 39%"}, {"frequency_cm-1": 379, "symmetry": "B1u", "allowed_in": "infrared", "gruneisen_parameter": 0.64, "slope_cm-1_per_GPa": 4.0, "kinetic_energy_and_motion": "O 51%, Fe 47%"}, {"frequency_cm-1": 394, "symmetry": "B3g", "allowed_in": "Raman", "gruneisen_parameter": 1.22, "slope_cm-1_per_GPa": 8.0, "kinetic_energy_and_motion": "O 96%; bends PO₄ groups"}, {"frequency_cm-1": 395, "symmetry": "B1g", "allowed_in": "Raman", "gruneisen_parameter": 1.05, "slope_cm-1_per_GPa": 6.9, "kinetic_energy_and_motion": "O 92%; bends PO₄ groups"}, {"frequency_cm-1": 410, "symmetry": "B2u", "allowed_in": "infrared", "gruneisen_parameter": 0.99, "slope_cm-1_per_GPa": 6.7, "kinetic_energy_and_motion": "O 94%; bends PO₄ groups"}, {"frequency_cm-1": 418, "symmetry": "Au", "allowed_in": "neither Raman nor infrared", "gruneisen_parameter": 0.91, "slope_cm-1_per_GPa": 6.3, "kinetic_energy_and_motion": "O 95%; bends PO₄ groups"}, {"frequency_cm-1": 480, "symmetry": "B2g", "allowed_in": "Raman", "gruneisen_parameter": 0.24, "slope_cm-1_per_GPa": 1.9, "kinetic_energy_and_motion": "O 97%; bends PO₄ groups"}, {"frequency_cm-1": 486, "symmetry": "Ag", "allowed_in": "Raman", "gruneisen_parameter": 0.37, "slope_cm-1_per_GPa": 3.0, "kinetic_energy_and_motion": "O 92%; bends PO₄ groups"}, {"frequency_cm-1": 503, "symmetry": "Au", "allowed_in": "neither Raman nor infrared", "gruneisen_parameter": 0.1, "slope_cm-1_per_GPa": 0.8, "kinetic_energy_and_motion": "O 69%, P 26%; bends PO₄ groups"}, {"frequency_cm-1": 511, "symmetry": "B2u", "allowed_in": "infrared", "gruneisen_parameter": -0.06, "slope_cm-1_per_GPa": -0.5, "kinetic_energy_and_motion": "O 70%, P 30%; bends PO₄ groups"}, {"frequency_cm-1": 512, "symmetry": "B1u", "allowed_in": "infrared", "gruneisen_parameter": 0.44, "slope_cm-1_per_GPa": 3.8, "kinetic_energy_and_motion": "O 97%; bends PO₄ groups"}, {"frequency_cm-1": 518, "symmetry": "B3u", "allowed_in": "infrared", "gruneisen_parameter": 0.27, "slope_cm-1_per_GPa": 2.3, "kinetic_energy_and_motion": "O 89%; bends PO₄ groups"}, {"frequency_cm-1": 551, "symmetry": "B1g", "allowed_in": "Raman", "gruneisen_parameter": 0.18, "slope_cm-1_per_GPa": 1.6, "kinetic_energy_and_motion": "O 78%, P 19%; bends PO₄ groups"}, {"frequency_cm-1": 557, "symmetry": "B3g", "allowed_in": "Raman", "gruneisen_parameter": 0.09, "slope_cm-1_per_GPa": 0.8, "kinetic_energy_and_motion": "O 76%, P 23%; bends PO₄ groups"}, {"frequency_cm-1": 565, "symmetry": "B1u", "allowed_in": "infrared", "gruneisen_parameter": 0.08, "slope_cm-1_per_GPa": 0.8, "kinetic_energy_and_motion": "O 73%, P 23%; bends PO₄ groups"}, {"frequency_cm-1": 574, "symmetry": "Ag", "allowed_in": "Raman", "gruneisen_parameter": 0.11, "slope_cm-1_per_GPa": 1.0, "kinetic_energy_and_motion": "O 66%, P 27%; bends PO₄ groups"}, {"frequency_cm-1": 586, "symmetry": "B3u", "allowed_in": "infrared", "gruneisen_parameter": 0.25, "slope_cm-1_per_GPa": 2.4, "kinetic_energy_and_motion": "O 69%, P 23%; bends PO₄ groups"}, {"frequency_cm-1": 588, "symmetry": "B2g", "allowed_in": "Raman", "gruneisen_parameter": 0.19, "slope_cm-1_per_GPa": 1.9, "kinetic_energy_and_motion": "O 71%, P 21%; bends PO₄ groups"}, {"frequency_cm-1": 635, "symmetry": "B1u", "allowed_in": "infrared", "gruneisen_parameter": 0.23, "slope_cm-1_per_GPa": 2.4, "kinetic_energy_and_motion": "O 72%, P 27%; bends PO₄ groups"}, {"frequency_cm-1": 642, "symmetry": "Ag", "allowed_in": "Raman", "gruneisen_parameter": 0.33, "slope_cm-1_per_GPa": 3.5, "kinetic_energy_and_motion": "O 73%, P 26%; bends PO₄ groups"}, {"frequency_cm-1": 661, "symmetry": "B3u", "allowed_in": "infrared", "gruneisen_parameter": 0.26, "slope_cm-1_per_GPa": 2.9, "kinetic_energy_and_motion": "O 66%, P 28%; bends PO₄ groups"}, {"frequency_cm-1": 680, "symmetry": "B2g", "allowed_in": "Raman", "gruneisen_parameter": 0.28, "slope_cm-1_per_GPa": 3.2, "kinetic_energy_and_motion": "O 71%, P 23%; bends PO₄ groups"}, {"frequency_cm-1": 898, "symmetry": "B2u", "allowed_in": "infrared", "gruneisen_parameter": 0.14, "slope_cm-1_per_GPa": 2.0, "kinetic_energy_and_motion": "O 63%, P 37%; stretches P–O antisymmetrically"}, {"frequency_cm-1": 906, "symmetry": "B3g", "allowed_in": "Raman", "gruneisen_parameter": 0.15, "slope_cm-1_per_GPa": 2.3, "kinetic_energy_and_motion": "O 61%, P 39%; stretches P–O antisymmetrically"}, {"frequency_cm-1": 911, "symmetry": "Au", "allowed_in": "neither Raman nor infrared", "gruneisen_parameter": 0.09, "slope_cm-1_per_GPa": 1.4, "kinetic_energy_and_motion": "O 60%, P 39%; stretches P–O antisymmetrically"}, {"frequency_cm-1": 920, "symmetry": "B1g", "allowed_in": "Raman", "gruneisen_parameter": 0.11, "slope_cm-1_per_GPa": 1.6, "kinetic_energy_and_motion": "O 58%, P 41%; stretches P–O antisymmetrically"}, {"frequency_cm-1": 942, "symmetry": "B3u", "allowed_in": "infrared", "gruneisen_parameter": 0.16, "slope_cm-1_per_GPa": 2.5, "kinetic_energy_and_motion": "O 93%; stretches P–O"}, {"frequency_cm-1": 950, "symmetry": "B1u", "allowed_in": "infrared", "gruneisen_parameter": 0.15, "slope_cm-1_per_GPa": 2.4, "kinetic_energy_and_motion": "O 88%; stretches P–O"}, {"frequency_cm-1": 950, "symmetry": "Ag", "allowed_in": "Raman", "gruneisen_parameter": 0.14, "slope_cm-1_per_GPa": 2.2, "kinetic_energy_and_motion": "O 85%, P 15%; stretches P–O"}, {"frequency_cm-1": 961, "symmetry": "B2g", "allowed_in": "Raman", "gruneisen_parameter": 0.16, "slope_cm-1_per_GPa": 2.5, "kinetic_energy_and_motion": "O 86%; stretches P–O"}, {"frequency_cm-1": 1061, "symmetry": "Ag", "allowed_in": "Raman", "gruneisen_parameter": 0.27, "slope_cm-1_per_GPa": 4.7, "kinetic_energy_and_motion": "O 74%, P 26%; stretches P–O antisymmetrically"}, {"frequency_cm-1": 1066, "symmetry": "B2g", "allowed_in": "Raman", "gruneisen_parameter": 0.27, "slope_cm-1_per_GPa": 4.8, "kinetic_energy_and_motion": "O 70%, P 29%; stretches P–O antisymmetrically"}, {"frequency_cm-1": 1068, "symmetry": "B1u", "allowed_in": "infrared", "gruneisen_parameter": 0.24, "slope_cm-1_per_GPa": 4.2, "kinetic_energy_and_motion": "O 70%, P 30%; stretches P–O antisymmetrically"}, {"frequency_cm-1": 1079, "symmetry": "Ag", "allowed_in": "Raman", "gruneisen_parameter": 0.31, "slope_cm-1_per_GPa": 5.6, "kinetic_energy_and_motion": "O 61%, P 39%; stretches P–O antisymmetrically"}, {"frequency_cm-1": 1084, "symmetry": "B3u", "allowed_in": "infrared", "gruneisen_parameter": 0.35, "slope_cm-1_per_GPa": 6.2, "kinetic_energy_and_motion": "O 64%, P 36%; stretches P–O antisymmetrically"}, {"frequency_cm-1": 1098, "symmetry": "B3u", "allowed_in": "infrared", "gruneisen_parameter": 0.23, "slope_cm-1_per_GPa": 4.2, "kinetic_energy_and_motion": "O 65%, P 35%; stretches P–O antisymmetrically"}, {"frequency_cm-1": 1121, "symmetry": "B2g", "allowed_in": "Raman", "gruneisen_parameter": 0.26, "slope_cm-1_per_GPa": 4.9, "kinetic_energy_and_motion": "O 63%, P 37%; stretches P–O antisymmetrically"}, {"frequency_cm-1": 1228, "symmetry": "B1u", "allowed_in": "infrared", "gruneisen_parameter": 0.23, "slope_cm-1_per_GPa": 4.7, "kinetic_energy_and_motion": "O 60%, P 40%; stretches P–O antisymmetrically"}], "bulk_modulus_GPa": 60, "percent_change_of_axes_for_1_percent_of_volume": {"a": 0.26, "b": 0.39, "c": 0.35}}, "measured": ["Measured on FePO4 (P3121): bulk modulus 24.2 GPa (high-pressure neutron powder diffraction)."], "structure": {"cell": {"a": 9.852, "b": 5.815, "c": 4.807}, "sites": [["Fe", "4c", 0.2258, 0.25, 0.0437], ["P", "4c", 0.4055, 0.25, 0.5964], ["O", "4c", 0.0561, 0.25, 0.8407], ["O", "4c", 0.3811, 0.25, 0.2858], ["O", "8d", 0.1692, 0.5452, 0.2435]], "relaxed_in": "r²SCAN+U (U = 2.5 eV on Fe)", "starting_structure": "a measured one from the Crystallography Open Database"}, "ground_state": {"method": "r²SCAN+U", "program": "dft", "energy_above_hull_meV_per_atom": 0, "magnetic_order": "antiferromagnetic"}, "notes_on_the_results": {"notes": ["A separate calculation of its harmonic spectrum, by frozen waves, found no imaginary mode at its own wavevectors."]}, "run_times": {"this_property": ["r²SCAN+U relaxation in a fixed cell, 6 runs (24 atoms, 144 k-points, spin-polarised): from 48 s (2 steps) to 2.0 min (5 steps) on 16 vCPUs (AMD EPYC), summing to 7.3 min.", "r²SCAN+U finite-difference Γ-point phonons with their ground state, 3 runs (24 atoms, 60 k-points, spin-polarised): 5.0 to 14 min each on 16 vCPUs, summing to 33 min.", "Together these used 11 vCPU-hours."]}}